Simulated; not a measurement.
{"film": "amorphous Ga–Zn oxide (Ga:Zn = 1:5)", "defect": "an oxygen vacancy", "series": "Oxygen vacancies in amorphous Ga–Zn oxide (Ga:Zn = 1:5), from site to site", "method": "Plane-wave PAW DFT in our DFT code, at the one k-point (¼, ¼, ¼) and at the film's own fixed lattice. r²SCAN found the structures, with the middle of a smooth cutoff at 330 eV in the searches and then at 540 eV. HSE06, DD-PBE0 and HISS are single points at those structures, at 510 eV. DD-PBE0 has 1/ε∞ = 0.288 of exact exchange, by the film's calculated ε∞, and HISS is a double range-separated hybrid. An even number of electrons was relaxed without spin, and then tested for a lower magnetic state in r²SCAN, but in the hybrids only at saddles with a narrow gap. \"HSE06, relaxed\" is no single point, but has each structure converged again in HSE06. At each charge DFT relaxed starting structures about the site, and for a full shell that stayed there a learned potential proposed more. The lowest form at the site was taken, which needn't be the lowest in the cell. Where hops were searched, it then settled, step by step, into any lower minimum that it reaches with its electrons kept, either over less than 0.2 eV or, if that minimum is no hop away, by a way no higher than its lowest hop. Values are for the settled form unless they say otherwise. A vacancy lies at that O site of the perfect film which is left over when all O are matched to those by the least movement, so it can move while trapped electrons stay on some of the same metals. An ionised one often settles at another site, and its main level then includes that move. Annealing, which wasn't done, would let an ionised one find lower sites and the glass close up further about it, and so raise its levels. A formation energy has the Fermi level at the conduction edge, counts O from ½O₂ and H from ½H₂ at rest, and has Kumagai and Oba's correction for a charge's images. A level (q/q′) is the Fermi level at which those charges tie. Levels are counted from the same method's conduction edge in the perfect cell, with its atoms at rest, so a negative one is in the gap and a positive one in the band. That edge is at Γ, from a 2×2×2 mesh. Electrons that spread over more than a quarter of the atoms are the band's, and give no value. Atoms' shares and charges, lengths and harmonic wavenumbers are r²SCAN's. A free energy adds the ideal gas and three modes for each atom that comes or goes, and no other change in the film's vibrations or edges. To see whether the glass itself had relaxed, each full shell's form was undone, with any missing O put back in the best of up to 25 holes. A form one hop away wasn't, and may include such a gain. It's the end of one of the lowest few hops, and others may end lower. In, Ga and Zn count as bonded to O within 2.65, 2.35 and 2.5 Å, and to H within 2.45, 2.2 and 2.25. A bond to O is broken or made if it passes that by 0.15 Å on both sides. Coordinates are in Å from the O, the vacant site, the H or the middle of two H.", "film's_making": "The film is modelled by 7 cubic, periodic and stoichiometric cells of 150 atoms, with no surface and no hydrogen of their own. A learned potential cooled each from a melt, at 30 K/ps from 1,900 to 700 K, at no pressure. Most compositions were cooled more slowly, but those like this one then tend to crystallise. 1 more of this film's cells was dropped for beginning to crystallise. r²SCAN relaxed the cells to zero pressure, though a cube keeps a shear stress of about 1 GPa, and aged them: it put a vacancy (neutral, and +2) or a proton at each O, or a hydride beside each metal atom, relaxed, undid that and relaxed again, and kept any form that was over 0.04 eV lower with no O–O or metal–metal bond. A wider search can still find lower ones. A sputtered or ALD film isn't made so, and its structure may differ.", "known_errors": "At 34 sites r²SCAN's search was repeated with twice the effort and another seed. Of their 60 forms, 49 kept their energy within 0.05 eV. Seven came out lower, by up to 0.4 eV (about 30% of r²SCAN's gap), and four higher, by up to 0.75. Forms in five compositions were relaxed again in cells eight times as large, in r²SCAN at the lower cutoff and with no new search. Some bare vacancies then gave their electrons to the band, and fell by 0.4 to 1.5 eV (30% of r²SCAN's gap or more), so the small cell can hold forms that a film wouldn't. They were all three neutral ones whose filled level lay within 0.3 eV of the conduction edge, three of 13 from there to 0.7, and seven of nine at +1 within 0.6, but none of 13 deeper forms. With electrons kept at the defect, 39 levels moved by 0.05 eV (root mean square; 4% of that gap), and 81 formation energies by 0.06, but 20 others, in which more than five atoms move over 0.5 Å, by 0.18 (15%). At the same structures, 16 r²SCAN levels differed in VASP by 0.04 eV, and 40 formation energies by 0.07 (root mean squares; 3 and 5% of the gap). From each method's conduction edge, 29 levels lay on average 0.57 eV higher in r²SCAN than in the RPA with G₀W₀'s edge, and 0.40 higher in HSE06 (19 and 14% of G₀W₀'s gap). DD-PBE0's and HISS's differed from the RPA's by 2 and 5% of it (root mean squares), though their gaps are 17% wider. Where the ionised vacancy barely stays at its site, how far it settles depends on the search. ", "lab_check": "We found no measured thermodynamic level or formation energy of this defect in an amorphous film, so those and their trends with composition are unchecked. In crystalline ZnO, each method makes the vacancy deep, with no stable +1 charge, as is observed. Its filled level's depth there was 32% (1.0 eV) less than its absorption peak's energy in HSE06, which misses our bar of 0.8 eV, and 9 to 11% less in DD-PBE0 and HISS. With no bar set, 53 neutral vacancies' filled levels in amorphous InGaZnO₄ were compared with the mean optical depths of states in two sorts of transistor, which were put down to vacancies only by comparison with DFT. On average HSE06's were 17 and 31% too shallow, DD-PBE0's 36 and 13% too deep, and HISS's within 15%. HSE06's gap of amorphous InGaZnO₄ is 21% under measured ones, and DD-PBE0's and HISS's are 8 to 9% over.", "cell": {"atoms": "Ga12 Zn60 O78", "side_Å": 12.41, "film's_density_g/cm³": 5.27}, "site": "cell 3, site 90 (Zn4), an O that was chosen at random, apart from its cell's others", "that_O_in_the_perfect_film": {"its_metals_(and_how_many_O_each_has)": "Zn at 1.93 Å (4 O), Zn at 1.96 Å (4 O), Zn at 1.99 Å (5 O), Zn at 2.10 Å (5 O)", "Bader_charge_e": -1.29, "electron's_potential_energy_over_the_mean_at_O_eV": 0.43, "atoms_within_3.5_Å_xyz": "O 0.00 0.00 0.00; Zn 1.19 -0.07 -1.52; Zn -1.77 -0.31 -0.78; Zn -0.32 1.91 0.42; Zn 0.32 -0.28 2.06; O -2.46 1.28 0.08; O 2.23 -0.74 1.64; O -0.52 1.54 2.39; O -2.07 -2.18 -0.52; O 2.49 -1.39 -1.13; O 2.43 1.57 -1.06; O -0.62 2.84 -1.32; Zn 2.06 -2.41 0.50; Zn 3.25 0.12 0.18; Ga -1.07 -2.94 0.88; O -0.72 -2.02 2.49; O 0.49 0.67 -3.19"}, "cell's_gap_eV": {"r²SCAN": 1.32, "HSE06": 2.51, "DD-PBE0": 3.58, "HISS": 3.39, "HSE06, relaxed": 2.53}, "calculated_static_permittivity_in_the_correction": 11.1, "charges": [{"charge": "+2", "starting_structures": "28, of which 1 went to another place or bonding", "has_settled_at_another_O_site": {"its_metals_(and_how_many_O_each_has)": "Ga at 1.86 Å (4 O), Zn at 1.89 Å (4 O), Zn at 1.97 Å (4 O), Zn at 2.15 Å (5 O)", "Bader_charge_e": -1.31, "electron's_potential_energy_over_the_mean_at_O_eV": 0.27}, "from_the_chosen_site_Å": 3.07, "film's_change": {"furthest_move": "O by 2.63 Å", "move_over_0.5_Å": "7 O, 5 Zn and 1 Ga", "bonds_broken": "2 Ga–O and 9 Zn–O", "bonds_made": "2 Ga–O and 6 Zn–O"}, "atoms_within_3.5_Å_xyz": "Zn -1.38 0.50 -0.87; O -0.54 -1.06 -1.65; Zn -0.59 -1.02 1.85; Zn 0.52 1.80 1.52; O -2.34 0.93 0.72; O 2.19 1.45 0.56; Ga 1.19 -1.00 -2.29; O 1.12 -1.83 1.85; O -0.33 0.64 2.84; O 1.52 0.87 -2.39; O -0.55 3.10 0.60; O 2.64 -1.38 -1.23; O -2.05 -2.06 1.44; Zn 2.65 -1.81 0.62; Ga 2.83 1.51 -1.15; O -1.96 1.97 -2.09", "formation_energy_eV": {"r²SCAN": 2.93, "HSE06": 3.29, "DD-PBE0": 4.29, "HISS": 4.3, "HSE06, relaxed": 3.31}, "of_which_the_images'_correction_in_r²SCAN_eV": 0.46, "formation_energy_at_the_chosen_site,_before_it_settles_eV": {"r²SCAN": 3.17, "HSE06": 3.52, "DD-PBE0": 4.49, "HISS": 4.51, "HSE06, relaxed": 3.54}}, {"charge": "+1", "starting_structures": "6, of which 1 gave electrons to the conduction band", "trapped_electrons": {"of_the_highest_filled_level": "Zn with 3 O has 22% (and gains 0.31 e), Zn with 3 O has 19% (and gains 0.28 e)", "closest_of_those_metals": "Zn–Zn at 2.65 Å, against 3.06 in the perfect film"}, "film's_change": {"furthest_move": "O by 0.83 Å", "move_over_0.5_Å": "1 O and 2 Zn", "bonds_broken": "3 Zn–O", "bonds_made": "2 Zn–O"}, "trapped_electrons'_Kohn–Sham_level_eV": {"r²SCAN": -0.61, "HSE06": -1.26, "DD-PBE0": -2.23, "HISS": -1.82, "HSE06, relaxed": -1.23}, "formation_energy_eV": {"r²SCAN": 3.54, "HSE06": 3.66, "DD-PBE0": 4.17, "HISS": 4.29, "HSE06, relaxed": 3.67}, "of_which_the_images'_correction_in_r²SCAN_eV": 0.1}, {"charge": "0", "starting_structures": "35, of which 9 gave electrons to the conduction band", "trapped_electrons": {"of_the_highest_filled_level": "Zn with 3 O has 20% (and gains 0.53 e), Zn with 3 O has 19% (and gains 0.48 e)", "closest_of_those_metals": "Zn–Zn at 2.38 Å, against 3.06 in the perfect film"}, "film's_change": {"furthest_move": "O by 0.68 Å", "move_over_0.5_Å": "2 O and 2 Zn", "bonds_broken": "4 Zn–O", "bonds_made": "2 Zn–O"}, "atoms_within_3.5_Å_xyz": "Zn 0.81 -0.24 -1.41; Zn -1.49 -0.33 -0.85; Zn 0.05 1.83 0.29; Zn 0.28 -0.33 2.31; O 1.87 1.46 -0.69; O -2.46 1.09 0.02; O -0.42 1.53 2.20; O 2.10 -0.76 1.64; O 2.38 -1.35 -1.17; O -1.05 -1.77 2.32; Zn 3.12 0.10 0.12; O -2.24 -2.12 -0.54; O -0.62 2.81 -1.29; Zn 1.97 -2.42 0.46; Ga -1.22 -2.86 0.84; O 0.55 0.68 -3.29", "trapped_electrons'_Kohn–Sham_level_eV": {"r²SCAN": -0.44, "HSE06": -1.03, "DD-PBE0": -1.94, "HISS": -1.46, "HSE06, relaxed": -1.08}, "formation_energy_eV": {"r²SCAN": 3.35, "HSE06": 3.21, "DD-PBE0": 3.29, "HISS": 3.58, "HSE06, relaxed": 3.2}}], "level_(+2/0)_from_the_conduction_edge_eV": {"r²SCAN": 0.21, "HSE06": -0.04, "DD-PBE0": -0.5, "HISS": -0.36, "HSE06, relaxed": -0.06}, "stable_charge_at_the_conduction_edge,_before_any_hop": {"r²SCAN": "+2", "HSE06": "0", "DD-PBE0": "0", "HISS": "0", "HSE06, relaxed": "0"}, "those_methods_agree_on_it": false, "levels_with_every_charge_at_the_chosen_site_eV": {"(+2/0)": {"r²SCAN": 0.09, "HSE06": -0.16, "DD-PBE0": -0.6, "HISS": -0.46, "HSE06, relaxed": -0.17}, "(+2/+1)": {"r²SCAN": 0.37, "HSE06": 0.14, "DD-PBE0": -0.32, "HISS": -0.22, "HSE06, relaxed": 0.13}, "(+1/0)": {"r²SCAN": -0.19, "HSE06": -0.45, "DD-PBE0": -0.88, "HISS": -0.71, "HSE06, relaxed": -0.46}}, "correlation_energy_U_there,_the_second_electron's_level_less_the_first's_eV": {"r²SCAN": -0.56, "HSE06": -0.58, "DD-PBE0": -0.56, "HISS": -0.49, "HSE06, relaxed": -0.6}, "notes": ["At charge +2, it settled further once its search was pooled with another in this cell.", "At charge +2, the film doesn't go back once the defect is undone, but in r²SCAN stays 0.75 eV over where it began."], "note_on_the_runs": "A run of rough relaxations has up to four, with the time of all and the steps of the longest.", "run_times": ["rough r²SCAN relaxations of a search, in our DFT code, 52 runs (149 to 150 atoms): 62 to 1,793 s each on 4 vCPUs (AMD EPYC, AMD EPYC 9755, Intel Xeon).", "relaxations with a learned potential, and not DFT, 2 runs (149 atoms): 4 to 5 s each on one shared H100.", "r²SCAN relaxation and single point, in our DFT code, 7 runs (149 to 150 atoms): 129 to 389 s each on 8 vCPUs (AMD EPYC, AMD EPYC 9755, Intel Xeon).", "single points in HSE06, DD-PBE0, HISS, with the search for lower states, in our DFT code, 3 runs (149 to 150 atoms): 54 to 132 s each on one H100.", "HSE06 relaxation and single point, in our DFT code, 3 runs (149 to 150 atoms): 21 to 50 s each on one H100.", "single points in HSE06, DD-PBE0, HISS, with the search for lower states, in our DFT code, 2 runs (149 atoms): 889 to 1,432 s each on 16 vCPUs (Intel Xeon).", "HSE06 relaxation and single point, in our DFT code, 2 runs (149 atoms): 848 to 1,139 s each on 16 vCPUs (Intel Xeon).", "the molecule O₂ in each method, in our DFT code (2 atoms): 270 s on 8 vCPUs (AMD EPYC).", "r²SCAN force constants by finite differences, in our DFT code (150 atoms): 405 s on 8 vCPUs (Intel Xeon).", "single points in r²SCAN, HSE06, DD-PBE0, HISS, with the search for lower states, in our DFT code (150 atoms): 154 s on one H100.", "single points in HSE06, with the search for lower states, in our DFT code (150 atoms): 33 s on one H100."]}